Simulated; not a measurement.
{"formula": "WO2F", "space_group": "C2/c", "property": "relaxed structure and formation energy", "method": {"name": "r²SCAN+U (U = 3 eV on W)", "program": "dft", "known_error": "On oxides and halides with a U in our tests, it missed measured formation enthalpies by 0.03 eV per atom and volumes by 1% on average. Its competing phases and elements may have used any of our builds. Put on one zero, their energies agreed within 0.13 meV per atom in nine of ten, but about one magnetic run in fifty ended in another state."}, "notes": ["The values with spin–orbit coupling rest on a further run, with no atom moved and the spins started along c. All the others leave it out.", "The hull is built from a list of measured and predicted phases of these elements, in the same method. Most of those were relaxed by a learned potential and then loosely by DFT, which in a few left the potential's cell as it was.", "The energies of the metals with a U, and of O₂, F₂ and Cl₂, each have a shift that is fitted to measured formation enthalpies.", "In our tests on fluorides of Cr and Co, the method favoured the metal's higher valence by about 0.2 eV per metal atom, which bears on the energy above the hull.", "The formation energy is relative to W's fitted energy, O₂'s fitted energy and F₂'s fitted energy.", "Its gap is called direct or indirect in the zone of the magnetic cell, which is twice as large as the crystal's primitive cell and folds its bands.", "The formation energy isn't corrected for spin–orbit coupling.", "The gap in r²SCAN+U may be too narrow, but a U on Mo or W can also open a gap in a crystal that is really a metal.", "The magnetic orders were compared without spin–orbit coupling, which is strong on W, and can change which is lowest.", "r²SCAN+U can choose the wrong magnetic order, or give one to a crystal that really has none.", "A U can give moments to a compound with one d electron that really has none, as it does the metal SrVO₃, and VO₂, whose ions really pair."], "caution": "Some of these results are doubtful; see the notes after them.", "structure": {"cell": {"a": 9.743, "b": 5.394, "c": 5.4, "beta": 123.5}, "sites": [["W", "4c", 0.25, 0.25, 0], ["O", "8f", 0.2427, 0.0094, 0.7514], ["F", "4e", 0, 0.7282, 0.25]], "relaxed_in": "r²SCAN+U (U = 3 eV on W)", "before_relaxation": {"source": "a calculated one from the Materials Project", "space_group": "C2/c", "cell": {"a": 9.952, "b": 5.506, "c": 5.502, "beta": 123.51}, "sites": [["W", "4c", 0.25, 0.25, 0], ["O", "8f", 0.2433, 0.0134, 0.749], ["F", "4e", 0, 0.7306, 0.25]]}}, "values": {"formation_energy_eV_per_atom": -2.278, "energy_above_hull_meV_per_atom": 60, "band_gap_eV": 0.51, "gap_is_direct": false, "least_direct_gap_eV": 1.61, "density_g_per_cm3": 6.59, "volume_Å3_per_atom": 14.79, "magnetic_order": "antiferromagnetic", "kind_of_order_is_decided_in_this_method": true, "net_moment_μB_per_formula_unit": 0.0, "band_gap_with_spin_orbit_eV": 0.5, "dimensions_of_bonding": 3, "is_polar": false, "nearest_neighbours_Å": {"W–O": 1.84, "W–F": 2.03}, "neighbours": {"W": "4 O (2 at 1.84 and 2 at 1.98 Å) and 2 F at 2.03 Å [WO₄F₂ octahedron]", "O": "2 W at 1.84 and 1.98 Å (176° apart)", "F": "2 W at 2.03 Å (173° apart)"}, "shortest_distances_of_other_pairs_Å": {"W–W": 3.82}, "lowest_mixture_of_other_formulas": [{"formula": "W5O12F3", "space_group": "P-1", "share_of_atoms": 0.758, "formation_energy_eV_per_atom": -2.295, "structure_is_by_analogy": true}, {"formula": "WOF3", "space_group": "P2_12_12_1", "share_of_atoms": 0.227, "formation_energy_eV_per_atom": -2.597, "structure_is_from": "the Materials Project"}, {"formula": "W", "share_of_atoms": 0.015}], "energy_above_that_mixture_meV_per_atom": 50}, "notes_on_the_results": {"notes": ["DFT reaches this structure both by itself and after a learned potential has taken the relaxation's first steps. No distortion of lower symmetry was looked for, except any that an order of spins or orbitals brings, so the crystal may be unstable against one.", "Through its 4 O and 2 F, W shares corners with 6 W (W–O/F–W 173 to 176°).", "The crystal lies 60 meV per atom above another structure of this formula, one from the Materials Project in space group Imm2. That structure has a formation energy of −2.338 eV per atom and 14.7 Å³ per atom, and is listed with 8 atoms in its primitive cell. On its own mesh of k-points, that structure's gap is zero in r²SCAN+U (a full calculation may find another magnetic order, and a gap that differs by about 1 eV).", "The lowest calculated mixture of competing phases rests on the fitted energy of W, with which that metal's compounds are usually off by 0.1 eV for each of its atoms, and seldom by over 0.3. Alloys and other metal-rich compounds of W are left out in r²SCAN+U, and one of them might lower the mixture.", "Occupations of the d shells' natural orbitals, out of 1 for each spin, with U = 3 eV on W: W, majority 0.92, 0.46, 0.38, 0.33, 0.26 and minority 0.36, 0.28, 0.26, 0.25, 0.16.", "The electrons with a U may settle in several states, and this is the lowest that a search found in this cell."]}, "run_times": {"relaxation_and_ground_state": ["r²SCAN+U single point, 21 runs: from 7 s (8 atoms, 120 k-points, light settings) to 21 s (16 atoms, 60 k-points, spin-polarised, light settings) on 4 vCPUs (AMD EPYC), summing to 4.1 min.", "r²SCAN+U single point, 8 runs (spin-polarised): from 7 s (16 atoms, 64 k-points, light settings) to 12 s (32 atoms, 32 k-points, light settings) on 16 vCPUs (AMD EPYC), summing to 75 s.", "r²SCAN+U search for the lowest filling of the orbitals, 3 runs (spin-polarised, light settings): from 10 s (16 atoms, 12 k-points) to 19 s (8 atoms, 24 k-points) on 4 vCPUs (AMD EPYC), summing to 44 s.", "r²SCAN+U relaxation, 6 runs: from 8 s (8 atoms, 9×9×9 k-mesh, 5 steps) to 45 s (16 atoms, 150 k-points, spin-polarised, 9 steps) on 16 vCPUs (AMD EPYC), summing to 1.9 min.", "r²SCAN+U relaxation (8 atoms, 4×4×4 k-mesh, spin-polarised, 6 steps): 19 s on 4 vCPUs (AMD EPYC).", "r²SCAN+U relaxation (8 atoms, 162 k-points, 14 steps): 46 s on 16 vCPUs (AMD EPYC).", "r²SCAN+U single point with band energies, 7 runs (16 atoms, spin-polarised): from 6 s (60 k-points, bands at 16 k-points) to 22 s (150 k-points, bands at 181 k-points) on 16 vCPUs (AMD EPYC), summing to 92 s.", "r²SCAN+U+SOC single point with band energies (16 atoms, 60 k-points, bands at 16 k-points): 86 s on 16 vCPUs (AMD EPYC).", "Together these used 2.2 vCPU-hours."]}}